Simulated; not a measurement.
{"formula": "CaMn3O(PO4)3", "space_group": "P2_1/m", "property": "lattice thermal conductivity", "of": {"temperature_K": 600}, "method": {"name": "the phonons' Boltzmann equation with three-phonon, four-phonon and isotope scattering but none by spins, and wave-like tunnelling between branches, on forces from r²SCAN+U", "program": "The DFT code, phono3py 4.13 and FourPhonon 1.3, with our own scripts for the force constants", "known_error": "In our test of r²SCAN near 300 K on 7 crystals with such strongly damped phonons, it was typically a factor of 1.4 from the measured value, and mostly too low. None of those was a metal or a magnet, or held hydrogen."}, "notes": ["The crystal is taken as perfectly ordered, and any mixing of its elements on one kind of site, as in a solid solution, would usually lower the conductivity, and greatly if their masses differ widely.", "The conductivity is a mean over directions, for the perfect lattice as it is at 0 K, whether or not that survives to this temperature.", "The force constants were fitted to the forces in 70 randomly displaced supercells, with Born charges found by perturbation theory with PBEsol+U, on the crystal as relaxed in that, with a U of 3.9 eV on Mn.", "The forces are those of the ferromagnetic state that was calculated, at 0 K. Heat that the spins carry is left out, and so is their scattering of phonons. That scattering would lower the lattice's part, above all where the spins are disordered. In our test at 300 K, MnF₂, MnO and MnTe, and NiO and Fe₂O₃ with a U, came out at 0.7 to 1.4 times their measured conductivities, but Cr₂O₃ at 3.4 times.", "The strongest bonds set the cubic forces' share, which says little of a loosely held atom.", "The carriers' medians are weighted by the heat that each mode carries, and that of the free path needn't be the product of the other two. These medians follow whichever modes still carry the heat, so more scattering can raise them.", "The carriers' speed along a direction is only its part that way, and the figures that name no direction are of the mean.", "Branches are counted from the lowest at each wavevector.", "The phonons' mesh has 105 wavevectors, and a listed mode's share of the heat is that of all its equivalent wavevectors together. The modes nearest Γ also stand for the longer waves that the mesh misses, so their shares, and those of the lowest frequencies, depend on the mesh. The four-phonon rates are sampled at random, so the lifetime and share of a mode that is scattered mostly that way can be far off.", "Tunnelling between branches is in the conductivity, and is left out of the shares of the heat and of the medians.", "An element's sites are numbered in the order in which the structure lists them.", "The heat capacity and the diffusivity too are the vibrations' alone.", "Wavevectors q are in the reciprocal axes of the conventional cell.", "The remaining notes are on the crystal's structure and ground state.", "In our tests on oxides, the gap in r²SCAN with a U missed measured ones by 0.5 eV on average, and was about as often too wide as too narrow.", "r²SCAN+U can choose the wrong magnetic order, or give one to a crystal that really has none."], "caution": "Some of these results are doubtful; see the notes after them.", "structure": {"cell": {"a": 7.357, "b": 6.221, "c": 10.271, "beta": 98.58}, "sites": [["Ca", "2e", 0.3386, 0.25, 0.8063], ["Mn", "2a", 0, 0, 0], ["Mn", "2e", 0.3223, 0.25, 0.226], ["Mn", "2e", 0.7662, 0.25, 0.4222], ["P", "2e", 0.2253, 0.25, 0.4947], ["P", "2e", 0.6748, 0.25, 0.1024], ["P", "2e", 0.7645, 0.25, 0.7466], ["O", "2e", 0.0484, 0.25, 0.3988], ["O", "2e", 0.1145, 0.25, 0.0902], ["O", "2e", 0.39, 0.25, 0.4176], ["O", "2e", 0.4907, 0.25, 0.018], ["O", "2e", 0.6312, 0.25, 0.2463], ["O", "2e", 0.8133, 0.25, 0.6084], ["O", "2e", 0.9408, 0.25, 0.8465], ["O", "4f", 0.212, 0.5462, 0.9122], ["O", "4f", 0.2457, 0.0586, 0.594], ["O", "4f", 0.3571, 0.5566, 0.2264]], "relaxed_in": "r²SCAN+U (U = 1.7 eV on Mn)", "starting_structure": "a calculated one from the Materials Project"}, "values": {"conductivity_W_per_m_K": 1.6, "conductivity_by_axis_W_per_m_K": {"a": 1.0, "b": 2.4, "c": 1.3}, "principal_conductivities_W_per_m_K": [0.99, 1.3, 2.4], "isotopically_pure_conductivity_W_per_m_K": 1.6, "conductivity_in_100_nm_grains_W_per_m_K": 1.5, "conductivity_by_axis_within_one_100_nm_grain_W_per_m_K": {"a": 0.95, "b": 2.2, "c": 1.3}, "frequency_below_which_heat_is_carried_in_100_nm_grains_cm-1": {"50%": 102, "90%": 414}, "percent_of_heat_by_the_lowest_three_branches_in_100_nm_grains": 38, "lattice_thermal_diffusivity_mm2_per_s": 0.5, "isochoric_heat_capacity_MJ_per_m3_K": 3.11, "heat_carriers": {"median_free_path_nm": 1.2, "median_speed_km_per_s": 2.6, "median_lifetime_ps": 0.56, "percent_of_heat_capacity_that_carries_half_the_heat": 1.5}, "heat_carriers_along_the_best_direction": {"median_speed_km_per_s": 2.4, "median_lifetime_ps": 0.48, "percent_of_heat_capacity_that_carries_half_the_heat": 1.6}, "heat_carriers_along_the_worst_direction": {"median_speed_km_per_s": 2.3, "median_lifetime_ps": 1.6, "percent_of_heat_capacity_that_carries_half_the_heat": 0.11}, "frequency_below_which_heat_is_carried_cm-1": {"50%": 78, "90%": 404}, "percent_of_heat_by_frequency_cm-1": {"0 to 100": 55, "100 to 200": 17, "200 to 300": 10, "300 to 400": 7, "400 to 500": 5, "500 to 600": 3, "over 600": 4}, "percent_of_heat_by_branch": {"1": 14, "2": 26, "3": 4, "4": 7, "5": 2, "6": 2, "7 to 120": 45}, "modes_that_carry_the_most_heat": [{"branch": 2, "at": "q = (0, 1/7, 0)", "equivalent_wavevectors": 2, "frequency_cm-1": 30, "speed_km_per_s": 4.0, "lifetime_ps": 14, "percent_of_heat": 8.3}, {"branch": 2, "at": "q = (1/5, 0, 0)", "equivalent_wavevectors": 2, "frequency_cm-1": 35, "speed_km_per_s": 3.6, "lifetime_ps": 11, "percent_of_heat": 7.3}, {"branch": 1, "at": "q = (0, 1/7, 0)", "equivalent_wavevectors": 2, "frequency_cm-1": 27, "speed_km_per_s": 3.6, "lifetime_ps": 12, "percent_of_heat": 5.9}, {"branch": 2, "at": "q = (0, 0, 1/3)", "equivalent_wavevectors": 2, "frequency_cm-1": 39, "speed_km_per_s": 3.2, "lifetime_ps": 4.4, "percent_of_heat": 3.0}, {"branch": 4, "at": "q = (0, 1/7, 0)", "equivalent_wavevectors": 2, "frequency_cm-1": 67, "speed_km_per_s": 6.9, "lifetime_ps": 1.5, "percent_of_heat": 2.8}, {"branch": 1, "at": "q = (0, 1/7, 1/3)", "equivalent_wavevectors": 4, "frequency_cm-1": 43, "speed_km_per_s": 3.2, "lifetime_ps": 2.5, "percent_of_heat": 2.6}, {"branch": 2, "at": "q = (0, 2/7, 0)", "equivalent_wavevectors": 2, "frequency_cm-1": 60, "speed_km_per_s": 3.7, "lifetime_ps": 4.1, "percent_of_heat": 1.9}, {"branch": 2, "at": "q = (1/5, 0, −1/3)", "equivalent_wavevectors": 2, "frequency_cm-1": 46, "speed_km_per_s": 3.1, "lifetime_ps": 2.6, "percent_of_heat": 1.4}], "heat_capacity_weighted_anharmonic_linewidth_percent_of_frequency": 7.6, "cubic_forces_at_classical_thermal_displacements_percent_of_harmonic": 19, "four_phonon_percent_of_heat_carrying_phonons_scattering": 26, "tunnelling_percent_of_conductivity": 60}, "ground_state": {"method": "r²SCAN+U", "program": "dft", "energy_above_hull_meV_per_atom": 3, "magnetic_order": "ferromagnetic", "kind_of_order_is_decided_in_this_method": false}, "notes_on_the_results": {"notes": ["The direction of the lowest principal value lies 9° from a.", "The conductivity would be 20% higher without four-phonon scattering, and 1% lower in the relaxation-time approximation.", "Our own correction for the longest sound waves, which phono3py's mesh samples poorly, gives 5% of the conductivity.", "The grains' walls are taken to scatter every phonon. The conductivity in grains includes 0.93 W/(m K) of tunnelling, which was calculated again with the walls' scattering added to the modes' widths. The values by axis within one grain include tunnelling.", "Tunnelling isn't calculated again for the mean values without four-phonon scattering and with one isotope of each element, but is held at 0.93 W/(m K).", "By the fitted force constants, the lowest optical mode at Γ is 55 cm⁻¹, with 52% of its kinetic energy on Mn (47% on Mn2) and 39% on O (14% on O10); and the lowest mode of the waves that double the cell, at q = (1/2, 0, 1/2), is 32 cm⁻¹, with 42% of its kinetic energy on O (11% on O10), 37% on Mn (27% on Mn2) and 11% on Ca. Under 40 cm⁻¹ the fit can be off by tens of cm⁻¹, and can hide a weak instability. A mode can be low because its atoms are heavy, so these shares needn't show which atom is held most loosely.", "At 600 K its phonons are strongly damped. Heat then also shifts their frequencies, which is left out, and can change the value by a third or more.", "A separate calculation of its harmonic spectrum, by frozen waves, found no imaginary mode at its own wavevectors.", "The remaining notes are on the crystal's structure and ground state.", "The magnetic order is undecided, since the lowest states are too close to rank with confidence.", "The gap depends on the order: in r²SCAN+U and on the same k-points, another state, with opposed spins and no net moment, has a gap that is 0.06 eV wider."]}, "run_times": {"this_property": ["Drawing of randomly displaced supercells: 5 s on 4 vCPUs (AMD EPYC).", "r²SCAN+U single point, 74 runs (spin-polarised): from 44 s (120 atoms, 2×2×2 k-mesh) to 11 min (200 atoms, 2×2×2 k-mesh) on 16 vCPUs, summing to 3.5 h.", "PBEsol+U single point, 2 runs (40 atoms, 18 k-points, spin-polarised): 50 to 53 s each on 4 vCPUs (Intel Xeon).", "PBEsol+U single point, 2 runs (40 atoms, spin-polarised): 42 s (80 k-points) and 47 s (96 k-points) on 16 vCPUs (Intel Xeon).", "PBEsol+U search for the lowest filling of the orbitals (40 atoms, 8 k-points, spin-polarised, light settings): 73 s on 4 vCPUs (Intel Xeon).", "PBEsol+U relaxation (40 atoms, 48 k-points, spin-polarised, 9 steps): 35 s on 16 vCPUs (AMD EPYC).", "PBEsol+U single point with band energies, 2 runs (40 atoms, 80 k-points, spin-polarised): 52 s (bands at 6 k-points) and 2.7 min (bands at 99 k-points) on 16 vCPUs (Intel Xeon).", "PBEsol+U DFPT permittivity and Born charges with their ground state (40 atoms, 80 k-points, further k-points of its own for the field's response, spin-polarised): 9.2 min on 16 vCPUs (Intel Xeon).", "phono3py and FourPhonon, phonon Boltzmann transport with three-phonon scattering and randomly sampled four-phonon processes, after a fit of force constants to given forces (40 atoms, 105 three-phonon q-points): 15 min on 16 vCPUs (Intel Xeon).", "Together these used 64 vCPU-hours."]}}